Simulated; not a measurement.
{"step": "Ti(HN(CH3)2)(NH2)(Cp)* → Ti(NH2)(Cp)* + HN(CH3)2*", "abbreviations": {"Cp": "cyclopentadienyl, C5H5"}, "face": "TiN(100)", "about": "Part of a network of reactions for the thermal atomic layer deposition of TiN on itself. The slab was cut from the crystal at rev-vdW-DF2's lattice (a = 4.230 Å), and is 6.4 Å thick, with its lowest 50% of atoms held and N and Ti outermost. In rev-vdW-DF2 it had the lowest surface energy of 6 endings with the film's own formula, of 6 low-index faces that aren't polar, each in its smallest cell. In rev-vdW-DF2's tests of this slab with Cl, CO and an adatom, a finer k-mesh than the energies' moved an energy of adsorption by up to 0.03 eV (1.4%), a wider cell (where the site was the same) by 0.010 eV (0.5%), and more held layers by 0.12 eV (6.2%), where the percentages are of those energies' mean size. Its low work function can bring the program's warning of density in the vacuum, but 7.5 Å more vacuum moved the energies of NH₃, NH₂ and Br by under 0.001 eV (0.1% of their binding). Vibrations are taken on a rigid slab, so by the reduced mass the stretch of a bond to one of its N, other than H's, can be a quarter or more too low.", "method": "Plane-wave PAW DFT in our DFT code. rev-vdW-DF2 made the structures and vibrations, from starts that learned potentials proposed, and r²SCAN+rVV10, optB88-vdW and RPBE are single points on those structures. optB88-vdW is close kin to rev-vdW-DF2, so their agreement shows little, and RPBE has no dispersion, so it binds large fragments too weakly. A star marks what is adsorbed. Each fragment is alone in its cell on a clean face, where a film that grows is crowded and rough. Energies are electronic, with no zero-point energy unless they say so. The slab is Ti60N60, with its lowest 60 atoms held, in a cell of 1.34 nm² by 25 Å, with a dipole correction. Its k-mesh is 2×2 shifted for structures and 2×2 shifted for energies, which are extrapolated from a Gaussian smearing of 0.2 eV. Each energy had a search for lower electronic states. rev-vdW-DF2's also tested for a magnet, and the other methods have spin only where it found one. Wavenumbers are with the slab held still, so by the reduced mass the stretch of a bond to one of its atoms is too low, by up to about half where that atom is much the lighter. Reactants and products are each at their lowest found, and apart, from runs that aren't among those timed here. Atoms count as bonded within 1.22 times the sum of their covalent radii plus 0.1 Å, and hollows of different stacking aren't told apart.", "search": "The learned potential PET-MAD began 18 scans and 40 guesses with the bonds half made, and refined the lowest, which it also tried at 24 other places. Another learned potential climbed from 32 copies of the lowest tops. DFT tried 3 of the lowest paths, and a lower one may exist. Moves between sites and conformers are taken to be faster than the step. One calculator jumped between all these structures, which is the likely cause of any warning on its trajectory's energy.", "known_errors": ["Against 15 barriers of small molecules on Ru, Rh, Ir and NiAl, derived from measurements (three are those of functionals that match molecular beams, one of them RPBE), the mean absolute error was 0.41 eV (46% of the mean size) in rev-vdW-DF2, 0.50 (55%) in r²SCAN+rVV10, 0.35 (39%) in optB88-vdW and 0.16 (18%) in RPBE. On average rev-vdW-DF2 put the 7 from the gas 0.56 eV (77%) too low, the 5 splittings on the surface 0.29 eV (31%) too low and the 3 recombinations 0.28 eV (22%) too high. In rev-vdW-DF2, 29 differences between them of over 0.2 eV (0.87 on average) were 58% off, and 86% had the right sign. So rev-vdW-DF2 missed our pass mark (0.2 eV and 25%, with differences under 50% off and 85% right in sign). RPBE met it. Trends between faces are barely tested. No measured case had a halogen, a precursor or a large ligand, or was on Mo or a silicide.", "In all 26 whole reactions that were checked against tabulated enthalpies (of metal halides, carbonyls and RuO₄), all four methods put the way from the gaseous precursor to the film too far uphill, by a mean 1.6 to 1.9 eV a molecule (47% to 57% of the mean size). Their spread doesn't show this error, and how it's shared among the steps is unknown.", "A random 162 steps were searched again on PET-MAD alone, about three times as hard and from another seed. In rev-vdW-DF2 its top was over 0.1 eV lower (about 14% of a typical barrier) in 24, and that much higher in 11. Only 10 of the lower ones were converged saddles that lead to the products, and those were at most 0.5 eV lower.", "As a test of the program alone, VASP made r²SCAN+rVV10 single points on the same structures for 1099 steps of smaller fragments without spin. Its barriers differed from our DFT code's by a mean 0.004 eV (0.6% of their mean size), and by at most 0.03."], "outcome": "The top is a saddle that was converged on DFT's forces, with a negative curvature along its mode. DFT relaxations from its two sides gave the structures before and after it. Those could stop at 0.05 eV/Å, so either may be a shelf and no true minimum.", "top_above_the_reactants_eV": {"rev-vdW-DF2": 0.24, "r²SCAN+rVV10": 0.26, "optB88-vdW": 0.23, "RPBE": 0.04, "range": "0.22 eV, 114% of their mean size (0.03 eV without RPBE)"}, "reaction_energy_eV": {"rev-vdW-DF2": -0.41, "r²SCAN+rVV10": -0.4, "optB88-vdW": -0.41, "RPBE": -0.45, "range": "0.05 eV, 12% of their mean size (0.01 eV without RPBE)", "signs": "agree"}, "rates": {"about": "By transition-state theory, at kT/h over the highest in free energy of the top and the two sides, with no tunnelling, diffusion or count of equivalent paths. Where two fragments meet, a constant is per site, and is to be multiplied by both coverages. The adsorbate's atoms vibrate harmonically on a rigid slab, with imaginary modes and those under 50 cm⁻¹ raised to that, which understates the entropy of what is loosely bound.", "°C": [200, 300, 400], "forward": {"rev-vdW-DF2_zero_point_change_to_the_top_eV": -0.06, "rev-vdW-DF2_prefactor_over_the_top_at_300_°C_per_s": "2.2e+13", "log10_rate_constant_per_s": {"rev-vdW-DF2": [11.3, 11.7, 12.0], "r²SCAN+rVV10": [11.1, 11.6, 11.9], "optB88-vdW": [11.4, 11.8, 12.1], "RPBE": [13.0, 13.1, 13.1], "range": [1.9, 1.5, 1.2], "range_without_RPBE": [0.3, 0.2, 0.2]}}, "backward": {"rev-vdW-DF2_zero_point_change_to_the_top_eV": -0.03, "rev-vdW-DF2_prefactor_over_the_top_at_300_°C_per_s": "5.0e+12", "log10_rate_constant_per_s": {"rev-vdW-DF2": [6.1, 7.3, 8.1], "r²SCAN+rVV10": [6.0, 7.2, 8.1], "optB88-vdW": [6.2, 7.3, 8.2], "RPBE": [7.3, 8.3, 8.9], "range": [1.3, 1.1, 0.8], "range_without_RPBE": [0.2, 0.1, 0.1]}}}, "in_rev-vdW-DF2": {"apart": {"Ti(HN(CH3)2)(NH2)(Cp)*": "Ti to 1 N and 4 Ti; N to 1 Ti", "Ti(NH2)(Cp)*": "Ti to 1 N and 4 Ti; N to 1 Ti", "HN(CH3)2*": "N to 1 Ti"}, "along_the_path": {"before": {"eV_against_the_top_on_the_structures_mesh": -0.23, "parting_Ti1–N6_Å": 2.37, "bonded": "Ti to 1 N and 4 Ti; N to 1 Ti"}, "top": {"eV_against_the_top_on_the_structures_mesh": 0.0, "parting_Ti1–N6_Å": 3.2, "bonded": "Ti to 1 N and 4 Ti; N to 1 Ti"}, "after": {"eV_against_the_top_on_the_structures_mesh": -0.14, "parting_Ti1–N6_Å": 4.14, "bonded": "Ti to 1 N and 4 Ti; N to 1 Ti"}}, "at_the_top": {"bonds_to_the_slab_Å": {"Ti1–N(s)": [1.97], "Ti1–Ti(s)": [2.91, 2.95, 3.1, 3.15], "N22–Ti(s)": [2.2]}, "own_bonds_Å": {"C2–N6": 1.46, "N6–C8": 1.46, "Ti1–C12": 2.41, "Ti1–C14": 2.36, "C12–C14": 1.42, "Ti1–C16": 2.32, "C14–C16": 1.43, "Ti1–C18": 2.35, "C16–C18": 1.43, "Ti1–C20": 2.4, "C12–C20": 1.42, "C18–C20": 1.42, "Ti1–N22": 2.04}, "bader_charge_e": 0.15, "bader_charges_e": {"Ti1": 1.43, "C2": 0.34, "N6": -1.01, "C8": 0.33, "C12": -0.12, "C14": -0.16, "C16": -0.26, "C18": -0.17, "C20": -0.13, "N22": -1.26}, "work_function_eV": {"clean": 3.18, "with_it": 2.99}, "d_band_centre_of_the_bonded_atoms_when_clean_eV": 0.79, "moment_of_the_cell_μB": 0.72, "largest_move_of_a_slab_atom_Å": 0.15, "wavenumbers_cm-1": "67i 55 59 70 81 93 97 118 127 138 171 192 215 231 273 286 320 330 381 390 486 520 591 594 601 616 740 758 785 812 815 825 866 892 930 983 989 1003 1035 1053 1064 1105 1133 1143 1218 1232 1333 1351 1387 1407 1411 1412 1419 1432 1438 1457 1464 1466 2845 2850 2939 2946 2979 3008 3009 3126 3137 3142 3152 3247 3377 3460", "structure_Å": "Ti1 0.00 0.00 2.01; C2 2.53 2.72 3.53; H3 3.44 3.35 3.40; H4 2.28 2.72 4.60; H5 1.71 3.19 2.98; N6 2.71 1.35 3.06; H7 2.76 1.32 2.03; C8 3.89 0.71 3.63; H9 4.82 1.31 3.49; H10 3.75 0.55 4.71; H11 4.06 -0.27 3.16; C12 -0.37 0.85 4.23; H13 0.48 1.11 4.86; C14 -1.00 1.71 3.29; H15 -0.78 2.76 3.12; C16 -2.02 0.95 2.64; H17 -2.83 1.38 2.03; C18 -2.00 -0.38 3.17; H19 -2.68 -1.18 2.90; C20 -0.99 -0.42 4.16; H21 -0.69 -1.30 4.73; N22 1.49 -1.39 2.16; H23 1.25 -2.37 2.34; H24 2.25 -1.13 2.79; Ti(s) -2.02 1.04 -0.09; Ti(s) -1.28 -1.95 -0.10; Ti(s) 1.71 -1.21 -0.02; Ti(s) 0.96 1.82 -0.11; N(s) -0.15 -0.07 0.05"}}, "notes": ["Whatever has over nine atoms other than H is in a wider cell than the rest. Each energy is taken against its own cell's clean slab."], "run_times": ["a search for a fragment's poses with the learned potential PET-MAD (144 atoms): 879 s on 16 vCPUs (AMD EPYC).", "a search for a step's saddles with the learned potential PET-MAD (144 atoms): 3,457 s on 16 vCPUs (Intel Xeon).", "rev-vdW-DF2 search for a saddle and its ends in our DFT code, with the learned potential PET-MAD choosing the steps, 2 runs (144 atoms): 2,201 to 4,036 s each on 16 vCPUs (Intel Xeon).", "rev-vdW-DF2 relaxation of a slab in our DFT code (120 atoms): 53 s on 16 vCPUs (AMD EPYC).", "rev-vdW-DF2 single point on a slab in our DFT code, with a search for lower electronic states, 3 runs (120 to 144 atoms): 85 to 949 s each on 16 vCPUs (AMD EPYC, Intel Xeon).", "r²SCAN+rVV10 single point on a slab in our DFT code, with a search for lower electronic states, 2 runs (120 to 144 atoms): 297 to 4,091 s each on 16 vCPUs (Intel Xeon).", "optB88-vdW single point on a slab in our DFT code, with a search for lower electronic states, 2 runs (120 to 144 atoms): 63 to 721 s each on 16 vCPUs (AMD EPYC).", "RPBE single point on a slab in our DFT code, with a search for lower electronic states, 2 runs (120 to 144 atoms): 45 to 351 s each on 16 vCPUs (AMD EPYC, Intel Xeon).", "searches for saddles and their ends with a learned potential, and not DFT (144 atoms): 31 s on one shared H100.", "rev-vdW-DF2 force constants of an adsorbate by finite differences in our DFT code, 4 runs (144 atoms): 1,536 to 2,040 s each on 16 vCPUs (AMD EPYC)."]}